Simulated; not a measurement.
{"formula": "V5C2", "space_group": "C2/c", "property": "orbital make-up of the electronic states", "method": {"name": "r²SCAN, with Löwdin's projections of the states", "program": "our DFT code", "known_error": "In our tests on 61 crystals, our DFT code and VASP agreed within 0.05 eV on a centre and 1 point on a share nine times in ten, but another choice of orbitals often changes a share by 10 to 60% of itself, and typically moves a centre by 0.1 eV, or by 0.3 for an early metal's d and 0.7 for a metal's p."}, "notes": ["Our DFT code projects the states on free atoms' orbitals, made orthogonal by Löwdin's method, and our own script averages over energy, so counts and shares are approximate.", "A shell's centre is the mean energy of the middle 80% of its filled states, over all its element's atoms, and its marks are the means around their 10% and 90% points. Its count includes its share of the bonds, so a formally empty shell has one too.", "Energies are from the Fermi level, and states are counted down to −17 eV. A shell may have gaps between its marks, so its centre is a mean and needn't be a level. Weight in a distant band can pull a mark far out, and the centre too.", "Densities of states are of both spins, and are converged to about 5%, except beside narrow peaks and in dips. Those at the Fermi level are averaged over about 0.1 eV, so beside a steep edge they take in its tail.", "The rest of the states lies in shells that aren't named, such as most elements' outer s, or in no orbital, as between the atoms. Most metals' empty p shells aren't projected on, so their neighbours' counts and shares take in part of that weight."], "structure": {"cell": {"a": 11.271, "b": 4.96, "c": 5.338, "beta": 97.32}, "sites": [["V", "4e", 0, 0.0835, 0.25], ["V", "8f", 0.0913, 0.416, 0.9213], ["V", "8f", 0.2162, 0.1081, 0.2942], ["C", "8f", 0.1053, 0.2102, 0.5849]], "relaxed_in": "r²SCAN", "starting_structure": "a calculated one from the Alexandria database"}, "values": {"filled_shells": {"V 3d": {"electrons_per_atom": 3.9, "centre_eV": -2.11, "lower_mark_eV": -5.3, "upper_mark_eV": -0.5}, "C 2p": {"electrons_per_atom": 3.4, "centre_eV": -4.46, "lower_mark_eV": -5.9, "upper_mark_eV": -2.5}}, "states_at_the_fermi_level_per_eV_per_atom": 0.39, "mean_states_per_eV_per_atom_in_ranges_from_the_fermi_level": {"−1.5 to 0 eV": 0.83, "−0.3 to 0 eV": 0.53, "0 to 0.3 eV": 0.45, "0 to 1.5 eV": 0.75}, "shares_at_the_fermi_level_percent": {"V 3d": 92, "C 2p": 3, "the rest": 5}, "states_at_the_fermi_level_per_eV_per_atom_of_its_element": {"V 3d": 0.5, "C 2p": 0.047}}, "ground_state": {"method": "r²SCAN", "program": "our DFT code", "energy_above_hull_meV_per_atom": 42, "magnetic_order": "none"}, "notes_on_the_results": {"notes": ["Within 1.5 eV of the Fermi level the density of states, per eV and atom and averaged over about 0.1 eV, is highest (1.24) at −1.20 eV. It stays above half of that from −2.63 to −0.23 eV. Within 1.5 eV of the Fermi level it is lowest (0.39) at the Fermi level."]}, "run_times": {"this_property": ["Our DFT code, r²SCAN single point with density of states (14 atoms, 448 k-points, 2,925-point k-mesh for the density of states): 53 s on 16 vCPUs (AMD EPYC)."]}}